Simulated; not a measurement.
{"property": "capture of carriers at a defect's level", "host": "bixbyite In₂O₃", "formula": "In2O3", "space_group": "Ia-3", "defect": "Mo on a site of In next to an interstitial F", "symbol": "Mo_In–F_i", "level": "(+2/+1)", "lies_on": "site 2 of In's 2 kinds (6 O at a mean 2.19 Å in the crystal)", "series": ["Capture at the levels of Mo_In–F_i in bixbyite In₂O₃", "Capture at the (+2/+1) level of Mo_In in bixbyite In₂O₃, alone and with a neighbouring defect", "Capture at the (+2/+1) level of F_i in bixbyite In₂O₃, alone and with a neighbouring defect"], "method": "Every value is calculated by DFT, and not measured, in our plane-wave PAW DFT code. Each is under its method's name: the screened hybrid HSE06; DD-r²SCAN, which is r²SCAN with a share of 1/ε∞ = 0.232 of unscreened exact exchange; the middle-range hybrid HISS; or plain r²SCAN, whose gap is too narrow. The cell has 160 sites, on r²SCAN's lattice, with one mean-value k-point and smooth cutoffs centred on 510 eV (HSE06 and HISS) and 570 eV (DD-r²SCAN and r²SCAN). Each charge's start came from a search of many sites, shapes and spins in r²SCAN and HSE06, on an earlier build. HSE06 relaxed those starts. To find two states that a downhill path joins, one charge's structure is then given the other charge and relaxed. Each method relaxed both states at those spins, and followed each along the line through the minima, with closed shells kept unpolarised. Lower electronic states were searched for at both minima's structures, and not at the other points. The points take a looser SCF tolerance than the default, which moved a test's energy by under 0.2 meV. Where the carrier leaves its orbital on the defect, the difference of the two curves is extended as a straight line. Levels have Kumagai and Oba's correction (Phys. Rev. B 89, 195205), and count from that method's own band edges. The ions beyond the cell are added, as a second vibration that a point charge displaces, to the relaxation energies, Huang–Rhys factors, light, barriers and cross-sections. Cross-sections follow Alkauskas, Yan and Van de Walle (Phys. Rev. B 90, 075202), on each method's anharmonic curves. All take HSE06's electron–phonon coupling with the bands within 26 meV of the edge, uncorrected for the cell's charge, and a point charge's Sommerfeld factor at HSE06's harmonic mean mass. That analysis is by our own code. There is no spin–orbit coupling, dispersion term, vibrational entropy or narrowing of the gap by vibrations.", "lab_check": {"result": "This kind missed most of the marks that were set before it was compared with measurements. Only its levels passed. The figures are HSE06's, mostly for Si, Ge and GaN, and no gate oxide or silicon nitride was checked.", "levels": "Passed in HSE06 and DD-r²SCAN, and missed in the other two. 55 of 57 were found, and missed by 0.13 eV on average (10% of the gap), and by up to 0.67. DD-r²SCAN's missed by 0.13, HISS's by 0.18 and r²SCAN's by 0.28. Differences within a host missed by 0.14 eV, which is 90% of their mean size, though those over 0.2 eV had the right sign in 93% of pairs. The only three in oxides (Ga₂O₃ and ZnO) were all about 0.4 eV too shallow (34 to 71% of their depth). HSE06's gaps of GaN and AlN are 8% too narrow, and the other hybrids' 5 to 16% too wide. Oxides' gaps may be further off.", "relaxation_energies": "Missed. 20 were too large by 0.17 eV on average (53% of the measured mean), as an offset and not a factor, and the other hybrids' were larger still. In GaN about 0.07 eV of that comes from how the measured ones are defined. Changes within a host were good to 28%, and those over 0.1 eV had the right sign in 96% of pairs. Ten phonon energies were 37% too low, largely as they leave out the ions beyond the cell.", "light": "Missed. All 16 energies were too low, by 0.45 eV on average (17%; DD-r²SCAN's missed by 12% and HISS's by 11%) and by up to 1.3 in ZnO, though changes over 0.2 eV within a host all had the right sign. Ten widths in GaN were within 11% on average, but their order was unreliable.", "cross_sections": "Missed badly. 30 of 44 got a value. The 16 that release under three times their relaxation energy were off by a median factor of 10, and by up to 10⁵. The other 14 were off by a median factor of about 6,000, and by up to 10¹⁰ or more, nearly all too low, as were all 7 at attractive centres.", "barriers": "Missed. The cross-sections' own had a value for only 11, which missed by 0.02 eV on average, or as much as their size. Of the 16 classical barriers on the curves, 8 were under 0.1 eV, and the rest were 0.12 to 2.3 eV. So a high barrier or a small cross-section here doesn't show that the real capture is slow."}, "known_error": "A random sample, of 69 levels of 25 defects, was repeated in HSE06 in a cell about twice as large, at one k-point. In gaps over 2 eV the levels moved by 0.3% of the gap on average, the relaxation energies by 1.5% of their mean and the barriers by 5% of theirs. In narrower gaps those were 1.3%, 7% and 27%, the last mostly in a few cases. Cross-sections typically moved under twofold, but at worst by over 10⁵ (in Ge). By the later, fuller set of those repeats, about one in nine distances between the minima, and one in seven Huang–Rhys factors, moved by 10% or more. Searching 26 crossings in all coordinates changed their barriers by about 20% of their mean, and lowered 5 by over 0.1 eV. In a small cell, VASP's HSE06 repeated 172 sums of the two relaxation energies to 0.3% of their mean in the wider gaps, and to 0.5% in the narrower. In one more it ended in another electronic state, and was 55% higher. A barrier that rests on an extended curve is rough. Searching 61 defects again, with three times the random moves, found a lower state at 7 of their 183 stable charges (4%).", "definitions": "Q is the mass-weighted distance along the straight line from the higher charge's minimum (x = 0) to the lower's (x = 1). A charge's relaxation energy is its energy at the other's structure above its own minimum. Its phonon energy is from the cell's curvature along Q about that minimum, and its Huang–Rhys factor counts the phonons in its relaxation. A barrier on the curves is the least classical energy at which the two states meet, with the carrier at its band's edge. Tunnelling or a crossing off the line can make a real activation energy far lower, and a repulsive centre's field adds to it. Marcus's is (released − λ)²/4λ, for the mean relaxation energy λ, where the two are within twofold. A capture is inverted if it releases more than the final charge's relaxation energy. Light's energies are vertical ones, between the level and that band's edge. They're given where they lie in the gap and both charges keep the carrier on the defect, and don't show that it glows. A width is at half height, for a Gaussian. It takes one vibration along the line for all those in the cell, and so is narrower than they would give wherever soft and stiff ones both take part. A cross-section is for direct capture by many phonons alone, into one final structure, and is the coefficient over √(3kT/m), with the density-of-states mass. It leaves out capture through excited or hydrogen-like states, other vibrations, Auger capture and light, so a real one can be far larger. The carrier is taken to be in its band, though many oxides trap holes by themselves. A host's atom between the sites, with an empty site beside it, has sometimes just swung aside by about 1 Å, with its bonds whole. A small v is a vacancy.", "notes_with_values_in_HSE06_unless_they_name_another_method": ["In this host HSE06 traps a hole with no defect, about 0.12 eV from its band's edge. So a defect binds one only by as much as its level is deeper than that.", "Some of these results are doubtful; see the notes after them."], "band_gap_eV": {"HSE06": 2.6, "DD-r²SCAN": 3.52, "HISS": 3.55, "r²SCAN": 1.67}, "level_above_valence_band_eV": {"HSE06": 1.79, "DD-r²SCAN": 2.1, "HISS": 1.98, "r²SCAN": 1.26}, "distance_between_the_minima_u½Å": {"HSE06": 2.41, "DD-r²SCAN": 2.43, "HISS": 2.62, "r²SCAN": 2.07}, "longest_move_of_an_atom_Å": {"HSE06": 0.16, "DD-r²SCAN": 0.16, "HISS": 0.18, "r²SCAN": 0.17}, "part_of_each_relaxation_energy_from_ions_beyond_the_cell_eV": 0.22, "states": [{"charge": 2, "net_spin_μB": 0, "structure_in_HSE06": "One Mo lies on a 6-fold site of In, with 6 O at 1.81 to 2.18 Å and 1 F at 2.12 Å. One F lies between the sites, with 1 Mo at 2.12 Å, 2 In at 2.21 to 2.33 Å and 6 O at 2.27 to 2.86 Å. Those two atoms are 2.12 Å apart. Of the host's other atoms, these have drawn apart: O–In from 2.21 to 3.04 Å.", "relaxation_energy_eV": {"HSE06": 0.91, "DD-r²SCAN": 0.96, "HISS": 1.04, "r²SCAN": 0.77}, "phonon_energy_meV": {"HSE06": 34, "DD-r²SCAN": 35, "HISS": 34, "r²SCAN": 34}, "Huang_Rhys_factor": {"HSE06": 24.0, "DD-r²SCAN": 24.0, "HISS": 27.0, "r²SCAN": 19.0}}, {"charge": 1, "net_spin_μB": 1, "structure_in_HSE06": "One Mo lies on a 6-fold site of In, with 6 O at 1.85 to 2.17 Å and 1 F at 2.07 Å. One F lies between the sites, with 1 Mo at 2.07 Å, 2 In at 2.21 to 2.37 Å and 6 O at 2.31 to 2.82 Å. Those two atoms are 2.07 Å apart. Of the host's other atoms, these have drawn apart: O–In from 2.21 to 3.08 Å.", "relaxation_is_a_rough_one_from_an_extended_curve_in": "r²SCAN", "relaxation_energy_eV": {"HSE06": 1.01, "DD-r²SCAN": 1.06, "HISS": 1.16, "r²SCAN": 0.81}, "phonon_energy_meV": {"HSE06": 33, "DD-r²SCAN": 34, "HISS": 33, "r²SCAN": 35}, "Huang_Rhys_factor": {"HSE06": 27.0, "DD-r²SCAN": 28.0, "HISS": 31.0, "r²SCAN": 20.0}}], "electron_capture": {"reaction": "Mo_In–F_i(+2) + e⁻ → Mo_In–F_i(+1)", "centre": "attractive", "energy_released_eV": {"HSE06": 0.81, "DD-r²SCAN": 1.42, "HISS": 1.57, "r²SCAN": 0.41}, "barrier_rests_on_an_extended_curve_in": "DD-r²SCAN", "barrier_on_the_curves_eV": {"HSE06": 0.01, "DD-r²SCAN": 0.03, "HISS": 0.04, "r²SCAN": 0.05}, "Marcus's_barrier_eV": {"HSE06": 0.01, "DD-r²SCAN": 0.04, "HISS": 0.05, "r²SCAN": 0.05}, "emitted_light_eV": {"DD-r²SCAN": 0.36, "HISS": 0.41}, "absorbed_light_that_frees_the_carrier_eV": {"HSE06": 1.73, "DD-r²SCAN": 2.38, "HISS": 2.61, "r²SCAN": 1.18}, "doubts_on_the_cross_section": "The coupling along the line is very weak, as it is where symmetry forbids it, so other vibrations, or a band just past the edge, may carry the capture. An attractive centre often captures much faster through its hydrogen-like states.", "direct_multiphonon_cross_section_at_300_K_cm²": {"HSE06": 3.3e-19, "DD-r²SCAN": 2.4e-19, "HISS": 2.2e-19, "r²SCAN": 4.9e-20}, "its_range_among_the_hybrids_in_decades": 0.2, "in_HSE06": {"coupling_eV_per_u½Å": 0.0001, "coupling_taken_at": "Mo_In–F_i(+1)", "Sommerfeld_factor_at_300_K": 14.0, "coefficient_at_300_K_cm³_per_s": 8.2e-12, "cross_section_cm²": {"150 K": 7.2e-19, "450 K": 2e-19}, "its_activation_energy_near_300_K_eV": -0.03}}, "hole_capture": {"reaction": "Mo_In–F_i(+1) + h⁺ → Mo_In–F_i(+2)", "centre": "repulsive", "energy_released_eV": {"HSE06": 1.79, "DD-r²SCAN": 2.1, "HISS": 1.98, "r²SCAN": 1.26}, "Marcus's_barrier_eV": {"HSE06": 0.18, "DD-r²SCAN": 0.29, "HISS": 0.18, "r²SCAN": 0.07}, "emitted_light_eV": {"HSE06": 0.88, "DD-r²SCAN": 1.14, "HISS": 0.93, "r²SCAN": 0.49}, "its_width_at_0_K_eV": {"HSE06": 0.44, "DD-r²SCAN": 0.45, "HISS": 0.45}, "absorbed_light_that_frees_the_carrier_eV": {"DD-r²SCAN": 3.16, "HISS": 3.13}, "doubts_on_the_cross_section": "A point charge overstates the repulsion of so heavy or weakly screened a carrier.", "direct_multiphonon_cross_section_at_300_K_cm²": {"HSE06": 1.2e-23, "DD-r²SCAN": "under 1e-24", "HISS": 1e-23, "r²SCAN": 5.3e-22}, "in_HSE06": {"coupling_eV_per_u½Å": 0.0071, "coupling_taken_at": "Mo_In–F_i(+2)", "Sommerfeld_factor_at_300_K": 3.1e-06, "coefficient_at_300_K_cm³_per_s": 6.2e-17, "cross_section_cm²": {"150 K": "under 1e-24", "450 K": 2.5e-22}, "its_activation_energy_near_300_K_eV": 0.2}}, "agreement_between_methods": {"the_level_lies": {"in the gap's upper half": "HSE06, DD-r²SCAN, HISS and r²SCAN"}, "the_lower_barrier_on_the_curves_is": {"the electron's": "HSE06, DD-r²SCAN and HISS", "neither, within 0.05 eV or both too high": "r²SCAN"}, "the_electron's_capture_is": {"not inverted": "HSE06 and r²SCAN", "inverted": "DD-r²SCAN and HISS"}, "the_hole's_capture_is": {"inverted": "HSE06, DD-r²SCAN, HISS and r²SCAN"}, "range_of_λ_among_the_hybrids_as_percent_of_its_mean": 14}, "atoms_in_HSE06": {"orbital_that_takes_the_carrier": "By Löwdin's projections at x = 0.5 and one k-point, which can make like atoms differ, it has 67% on Mo1 (mostly d) and 8% on O1 (mostly p), and 1% on the half of the atoms that is furthest from the defect.", "bonds_and_near_distances_that_change_most_Å_from_+2_to_+1": ["O3–In2 2.564 → 2.372", "O4–Mo1 1.921 → 2.109", "In3–O1 2.433 → 2.265", "In4–O4 2.388 → 2.230", "O1–Mo1 1.812 → 1.945", "In5–O1 2.441 → 2.312"], "columns": "atom | place at x = 0, in Å from the defect's middle | move to x = 1, in Å | moments at x = 0 and 1, in μB | Bader charges likewise", "nearest_atoms": ["Mo1 | 0.57 -0.83 -0.32 | -0.02 0.06 0.03 | 0.00 0.82 | 2.94 2.69", "F1 | -0.57 0.83 0.32 | -0.11 -0.09 0.05 | 0.00 0.01 | -0.77 -0.77", "O1 | -0.75 -1.68 0.59 | -0.04 -0.09 0.12 | 0.00 0.04 | -1.12 -1.24", "O2 | -0.58 -0.38 -1.67 | 0.04 0.00 -0.04 | 0.00 0.00 | -1.13 -1.16", "O3 | 1.47 0.17 1.03 | -0.03 0.11 0.10 | 0.00 0.00 | -1.15 -1.21", "O4 | 1.32 -2.03 -1.62 | 0.01 -0.07 -0.11 | 0.00 0.02 | -1.20 -1.26", "O5 | 1.77 0.57 -1.45 | 0.05 -0.02 0.00 | 0.00 0.02 | -1.29 -1.30", "O6 | 1.75 -2.28 0.83 | 0.04 0.09 -0.02 | 0.00 0.01 | -1.27 -1.28", "In1 | -2.34 1.83 -0.57 | -0.01 0.01 0.00 | 0.00 0.00 | 2.01 2.00", "In2 | 0.17 2.08 2.14 | 0.04 -0.04 0.00 | 0.00 0.00 | 2.01 2.01", "O7 | -1.41 3.05 0.88 | 0.02 -0.02 0.00 | 0.00 0.00 | -1.29 -1.30", "O8 | -3.27 0.61 0.90 | -0.03 0.01 -0.01 | 0.00 0.00 | -1.30 -1.30", "In3 | 0.32 -3.08 2.27 | -0.02 0.03 -0.04 | 0.00 0.01 | 1.98 1.98", "In4 | 0.25 -3.74 -2.89 | 0.02 0.04 0.03 | 0.00 0.00 | 1.97 1.97", "In5 | -2.33 -3.44 -0.03 | 0.05 0.04 0.03 | 0.00 0.00 | 1.98 1.98"]}, "curves_in_HSE06": {"columns": "x | Q in u½Å | the cell's energy in eV above its own minimum, of Mo_In–F_i(+2) | of Mo_In–F_i(+1). Brackets mark a point that the curve leaves out, as one charge's electrons are changing their state there or before it, and a dash one that wasn't obtained.", "points": ["-1.55 | -3.74 | 2.641 | –", "-1.19 | -2.88 | 1.435 | –", "-0.82 | -1.99 | 0.631 | –", "-0.43 | -1.05 | 0.161 | (1.190)", "0.00 | 0.00 | 0.000 | 0.783", "0.25 | 0.60 | 0.047 | 0.436", "0.50 | 1.21 | 0.183 | 0.192", "0.75 | 1.81 | 0.399 | 0.048", "1.00 | 2.41 | 0.689 | 0.000", "1.43 | 3.45 | 1.356 | 0.141", "1.88 | 4.54 | 2.304 | 0.608", "2.32 | 5.61 | 3.504 | 1.417", "2.77 | 6.69 | 5.024 | 2.625"]}, "host_crystal": {"primitive_cell_Å": ["5.0785 5.0785 5.0785", "5.0785 -5.0785 -5.0785", "-5.0785 5.0785 -5.0785"], "supercell_matrix": [[-1, 1, 0], [-1, -1, -2], [-1, -2, -1]], "nearest_image_Å": 14.4, "means_over_directions_in_r²SCAN": {"optical_permittivity": 4.31, "static_permittivity": 10.5, "mean_longitudinal_optical_phonon_meV": 70}, "masses_of_one_band_and_valley_in_HSE06": {"electron": {"density_of_states": 0.22, "harmonic_mean": 0.22}, "hole": {"density_of_states": 5.0, "harmonic_mean": 4.4}}}, "notes_on_the_results": {"notes_with_values_in_HSE06_unless_they_name_another_method": ["This Mo_In–F_i(+2) lies 0.05 eV above the lowest that was found at that charge. The level between the two charges' lowest states is at 1.84 eV from the valence band's edge.", "When the lowest Mo_In–F_i(+2) was given an electron, it relaxed to a state 0.07 eV above the lowest Mo_In–F_i(+1)."]}, "run_times": ["HSE06 relaxation and search for lower electronic states in our DFT code, 4 runs (161 atoms): 25 to 47 s each on one H100.", "HSE06 in our DFT code: both charges' relaxations, the points of both curves, and the searches for lower electronic states (161 atoms): 233 s on one H100.", "HSE06 relaxation of the perfect supercell, and band edges in the primitive cell, in our DFT code (160 atoms): 18 s on one H200.", "HSE06 electron–phonon couplings with the band edges in our DFT code (161 atoms): 244 s on one H100.", "DD-r²SCAN in our DFT code: both charges' relaxations, the points of both curves, and the searches for lower electronic states (161 atoms): 326 s on one H100.", "DD-r²SCAN relaxation of the perfect supercell, and band edges in the primitive cell, in our DFT code (160 atoms): 16 s on one H100.", "HISS in our DFT code: both charges' relaxations, the points of both curves, and the searches for lower electronic states (161 atoms): 319 s on one H100.", "HISS relaxation of the perfect supercell, and band edges in the primitive cell, in our DFT code (160 atoms): 38 s on one H200.", "r²SCAN in our DFT code: both charges' relaxations, the points of both curves, and the searches for lower electronic states (161 atoms): 1,229 s on 32 vCPUs (Intel Xeon 6975P-C).", "r²SCAN relaxation of the perfect supercell, and band edges in the primitive cell, in our DFT code (160 atoms): 84 s on 32 vCPUs (Intel Xeon)."]}